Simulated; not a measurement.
{"formula": "ZnSnP2", "space_group": "I-42d", "property": "a first look at the phonon spectrum and its stability", "method": {"name": "harmonic phonons in a learned potential, starting from the crystal as relaxed in r²SCAN", "program": "the learned potential PET-MAD", "settings": {"potential": "PET-MAD"}, "run_in": "PET-MAD", "by_quantity": ["standard entropy: PET-MAD, harmonic, on a structure that the potential relaxed and DFT didn't, at 298 K", "heat capacity: PET-MAD, harmonic, at constant volume, on a structure that the potential relaxed and DFT didn't, at 298 K", "highest phonon at Γ without LO–TO splitting: PET-MAD, harmonic, on a structure that the potential relaxed and DFT didn't"], "in_general": "The potential, and not DFT, relaxes the crystal. Force constants come from moving each atom in a supercell. A potential has no electric fields or spins, so the LO–TO splitting is missing. In PET-MAD, 14 of 217 non-magnetic crystals known at room temperature have imaginary modes, and nine in ten of the stable ones' entropies lie within 8% of measured ones (CRC Handbook; Robie and Hemingway, 1995). The potential gives the forces, and no DFT is run. Our own scripts relax the crystal, and find the force constants and frequencies at the calculated wavevectors. phonopy interpolates, and the scripts sum over its modes."}, "notes": ["Harmonic phonons in the learned potential PET-MAD, which learned r²SCAN, from moving each atom in a supercell at least 15 Å across. The potential itself relaxed the crystal, to 22.67 Å³ per atom, and every value here is for that structure, which DFT didn't relax. The potential has no electric fields, so a polar insulator's LO–TO splitting is missing, and the top of its spectrum may be too low.", "Dispersion: every mode's frequency in cm⁻¹ along three lines from Γ, in the reciprocal axes of the conventional cell, up to the wave that doubles the primitive cell. A point with * is interpolated."], "values": {"has_no_imaginary_phonon_by_a_learned_potential": true, "lowest_optical_phonon_at_Γ_(negative_if_imaginary)_by_a_learned_potential_in_cm⁻¹": 87, "highest_phonon_at_Γ_without_the_LO_shift_by_a_learned_potential_in_cm⁻¹": 340, "lowest_phonon_among_the_waves_that_double_the_cell_(negative_if_imaginary)_by_a_learned_potential_in_cm⁻¹": 61, "most_imaginary_phonon_(negative_or_0_if_there_is_none)_by_a_learned_potential_in_cm⁻¹": 0, "top_of_the_phonon_spectrum_by_a_learned_potential_in_cm⁻¹": 352, "mean_phonon_frequency_by_a_learned_potential_in_cm⁻¹": 213, "ratio_of_the_lowest_phonon_gap's_upper_edge_to_its_lower_(1_if_there_is_no_gap)_by_a_learned_potential": 1.48, "zero-point_energy_by_a_learned_potential_in_meV_per_atom": 39.6, "vibrational_entropy_at_298_K_by_a_learned_potential_in_J/(K·mol_of_atoms)": 29.9, "harmonic_heat_capacity_at_298_K_by_a_learned_potential_in_J/(K·mol_of_atoms)": 22.5}, "structure": {"cell": {"a": 5.651, "c": 11.324}, "sites": [["Zn", "4a", 0, 0, 0], ["Sn", "4b", 0, 0, 0.5], ["P", "8d", 0.2283, 0.25, 0.125]], "relaxed_in": "r²SCAN", "starting_structure": "a calculated one from the Materials Project"}, "notes_on_the_results": {"notes": ["Stability: no mode is imaginary at the wavevectors that were calculated, and the interpolation finds none between them, though it can miss a weak instability to a uniform strain.", "At Γ the optical modes are at 87 (×2), 100, 104, 114 (×2), 168 (×2), 193, 291, 296, 303 (×2), 304, 313 (×2), 317 (×2), 333, 339 and 340 cm⁻¹. The whole spectrum's top is 352 cm⁻¹.", "On the zone's boundary, where a wave doubles the cell, the lowest mode at each point is 61 cm⁻¹ at q = (1/2, 1/2, 0), 68 cm⁻¹ at q = (1/2, 0, 1/2) and 69 cm⁻¹ at q = (0, 0, 1). The softest has 63% of its kinetic energy on Sn, 20% on P and 17% on Zn. Sn moves furthest. Here q is in the reciprocal axes of the conventional cell.", "Branches, with each element's share of their kinetic energy: 12 from 0 to 193 cm⁻¹ (43% Sn, 43% Zn, 14% P); 12 from 286 to 352 cm⁻¹ (86% P). The gap between them is 93 cm⁻¹ wide, and the frequency of its upper edge is 1.48 times that of its lower edge.", "The mean frequency is 213 cm⁻¹. By element it is 146 for Zn, 132 for Sn and 286 for P. At 298 K the root-mean-square displacement along one axis, averaged over all directions, is 0.102 Å for Zn, 0.091 Å for Sn and 0.090 Å for P.", "The zero-point energy is 39.6 meV per atom, and the vibrational free energy, with it, is −7 meV per atom at 298 K, −129 at 600 K and −349 at 1000 K. At 298 K the entropy is 29.9 and the heat capacity at constant volume 22.5 J/(K·mol of atoms), which is 90% of 3R. These leave out anharmonicity, thermal expansion and any part of the electrons or spins.", "Along (ζ, 0, 0), ζ = 0: 0 (×3), 87 (×2), 100, 104, 114 (×2), 168 (×2), 193, 291, 296, 303 (×2), 304, 313 (×2), 317 (×2), 333, 339, 340; ζ = 1/4*: 41, 44, 68, 91, 95, 97, 101, 112, 113, 164, 165, 184, 290, 300, 301, 305, 306, 313, 315, 316, 329, 336, 342, 344; ζ = 1/2: 69, 72, 75, 79, 102, 106, 106, 115, 129, 154, 157, 170, 286, 301, 302, 305, 306, 310, 315, 317, 339, 341, 342, 343; ζ = 3/4*: 69, 73, 78, 86, 88, 91, 96, 100, 139, 139, 174, 180, 293, 301, 306, 306, 310, 311, 315, 315, 332, 336, 339, 340; ζ = 1: 69 (×2), 74 (×2), 87 (×2), 88 (×2), 133 (×2), 190 (×2), 300 (×2), 309 (×2), 312 (×2), 315 (×2), 326 (×2), 341 (×2).", "Along (ζ, ζ, 0), ζ = 0: as above; ζ = 1/8*: 24, 32, 52, 86, 97, 98, 99, 113, 113, 166, 167, 188, 291, 298, 303, 303, 307, 313, 314, 316, 324, 335, 341, 343; ζ = 1/4: 45, 64, 81, 85, 88, 95, 102, 108, 114, 168, 170, 177, 289, 300, 302, 303, 306, 312, 313, 316, 335, 339, 341, 350; ζ = 3/8*: 59, 67, 74, 79, 82, 85, 93, 113, 132, 166, 179, 179, 288, 299, 301, 303, 309, 311, 312, 316, 332, 337, 341, 350; ζ = 1/2: 61 (×2), 65 (×2), 78 (×2), 107 (×2), 154 (×2), 185 (×2), 294 (×2), 300 (×2), 311 (×2), 312 (×2), 333 (×2), 343 (×2).", "Along (0, 0, ζ), ζ = 0: as above; ζ = 1/4*: 24 (×2), 36, 86 (×2), 99, 102, 110 (×2), 172 (×2), 189, 293, 298, 303 (×2), 313 (×2), 317 (×2), 317, 334, 339, 340; ζ = 1/2: 45 (×2), 68, 83 (×2), 96, 96, 101 (×2), 177, 180 (×2), 297, 302 (×3), 312 (×2), 316 (×2), 331, 332, 337, 344; ζ = 3/4*: 61 (×2), 78 (×2), 87, 90, 92 (×2), 103, 159, 187 (×2), 301 (×2), 303, 307, 312 (×2), 315 (×2), 328, 329, 337, 348; ζ = 1: 69 (×2), 74 (×2), 87 (×2), 88 (×2), 133 (×2), 190 (×2), 300 (×2), 309 (×2), 312 (×2), 315 (×2), 326 (×2), 341 (×2)."]}, "run_times": {"this_calculation": ["The learned potential PET-MAD, relaxation, and finite-displacement phonons in a supercell (256 atoms, 48 displacements): 51 s on 4 vCPUs (AMD EPYC).", "phonopy, phonon spectrum and thermal properties from given force constants (8 atoms): 2 s on 4 vCPUs (AMD EPYC).", "phonopy, phonon dispersion from given force constants (8 atoms): 2 s on 4 vCPUs (AMD EPYC).", "Together these used 3.7 vCPU-minutes."]}}